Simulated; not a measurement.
{"formula": "LiYSiO4", "space_group": "Pnma", "property": "electric field gradients and quadrupole couplings", "method": {"name": "r²SCAN", "program": "dft", "known_error": "In our tests on 74 crystals, 83 quadrupole couplings of various elements lay typically 10% from the measured ones, and within 25% four times in five, though small ones can be far off."}, "notes": ["The gradients are for atoms at rest. Vzz is the tensor's principal value of largest size. A coupling is the size of eQVzz/h, for the isotope's tabulated quadrupole moment Q (Stone, IAEA, INDC(NDS)-0833, 2021). A site's number counts its element's sites in the structure's order.", "The remaining notes are on the crystal's structure and ground state.", "The gap in r²SCAN is typically 20 to 30% too narrow, by our tests."], "caution": "The crystal's structure or ground state is in some doubt; see the notes after the results.", "structure": {"cell": {"a": 10.787, "b": 6.33, "c": 4.902}, "sites": [["Li", "4a", 0, 0, 0], ["Y", "4c", 0.2218, 0.25, 0.4659], ["Si", "4c", 0.4148, 0.25, 0.9059], ["O", "4c", 0.0528, 0.25, 0.7243], ["O", "4c", 0.4062, 0.25, 0.2332], ["O", "8d", 0.1594, 0.5484, 0.2649]], "relaxed_in": "r²SCAN", "starting_structure": "a calculated one from the Materials Cloud three-dimensional crystals database, as copied in the data set Massive Atomic Diversity"}, "values": {"sites": {"Li": {"Vzz_1e21_V_per_m2": -0.062, "asymmetry": 0.42, "Vzz_axis": "at 16° to its shortest bond (to O)", "isotope": "7Li", "quadrupole_coupling_size_MHz": 0.06, "highest_NQR_line_MHz": 0.031}, "Y": {"Vzz_1e21_V_per_m2": 8.29, "asymmetry": 0.19}, "Si": {"Vzz_1e21_V_per_m2": -2.66, "asymmetry": 0.78}, "O1": {"Vzz_1e21_V_per_m2": 4.3, "asymmetry": 0.06, "isotope": "17O", "quadrupole_coupling_size_MHz": 2.66, "highest_NQR_line_MHz": 0.799}, "O2": {"Vzz_1e21_V_per_m2": 4.13, "asymmetry": 0.32, "isotope": "17O", "quadrupole_coupling_size_MHz": 2.55, "highest_NQR_line_MHz": 0.752}, "O3": {"Vzz_1e21_V_per_m2": 3.87, "asymmetry": 0.07, "isotope": "17O", "quadrupole_coupling_size_MHz": 2.4, "highest_NQR_line_MHz": 0.718}}}, "ground_state": {"method": "r²SCAN", "program": "dft", "energy_above_hull_meV_per_atom": 16, "magnetic_order": "none"}, "notes_on_the_results": {"notes": ["The remaining notes are on the crystal's structure and ground state.", "The crystal lies 16 meV per atom above another structure of this formula, one from the Materials Project in space group P2_1/c."]}, "run_times": {"this_property": ["r²SCAN single point with electric field gradients (28 atoms, 120 k-points): 9 s on 16 vCPUs (AMD EPYC)."]}}